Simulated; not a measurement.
{"material": "amorphous SiO₂/largely crystalline HfO₂ with an oxide layer of 75% Ta and 25% Pr", "family": "dipole layers between amorphous silica and largely crystalline hafnia", "design": {"dopant": "Pr", "codopant": "Ta", "share": 75}, "added_cations_1e14_per_cm2": {"Pr": 1.81, "Ta": 5.44}, "method": "Learned potentials made this structure. NEP89 quenched the two films, and PET-MAD relaxed them, and then, with every mass set to 25 u, melted the middle of the stack at 5000 K, held it at 3200 K for 4.5 ps, cooled it to 1400 K in 9 ps and then to 100 K, and relaxed it. r²SCAN in our DFT code at 500 eV (PAW, Γ point, dipole correction) then relaxed it for up to 12 steps, towards 0.12 eV/Å. Atoms tagged 0 stayed where the potentials put them, and those tagged 2 moved as one body. The undoped stacks' and crystalline oxides' values were calculated beforehand in our DFT code, with the same PAW files. A threshold shift is the vacuum step of a blank, which is the same stack with a layer of HfO₂, less this stack's. The learned potential is poor for open 4f shells, so it melted La in place of Pr, and only the DFT relaxation tells the two apart. There Pr is trivalent, with its 4f electrons held in the core, so their levels are left out of the gap.", "check_against_measurements": "This method missed its check: for six elements, differences between mean shifts were 0.32 V off, where 0.25 was allowed and predicting no change gives 0.44. That supports a large change's direction, and not its size. The other quantities are unchecked. No measured shift was compared for Pr.", "limits": "There is no silicon channel, gate metal or fixed charge, and the layer was put at the interface by hand. The potentials have no explicit long-range electrostatics. PET-MAD's energies favour large dipoles more than r²SCAN's do, so it probably exaggerates differences between layers. The slab's free faces can set its gap. The melt's height is fixed by an assumed volume for each oxide, which the added thickness mostly repeats.", "note": "This is one small glass. Its step scatters from glass to glass by 0.6 to 1.2 V, depending on the layer, so only the mean of many is a prediction. A state's shares are as our DFT code divides it among the atoms, and another division would give other shares.", "caution": "Some of these results are doubtful; see the notes after them.", "zero_of_the_shifts": "The blank only adds HfO₂ to HfO₂, which should shift nothing, yet its vacuum step lies 0.26 ± 0.05 V from that of the stack with no layer, for an unknown cause. So the zero of these shifts is unsure by about that much, and those from the blank were mostly more negative than the measured ones. This layer's mean shift is negative from the blank and positive from the stack with no layer, so the calculation doesn't show which way it moves a threshold.", "threshold_shift_of_all_cells_V": {"mean": -0.26, "standard_error": 0.074, "cells": 127, "mean_from_the_stack_with_no_layer": 0.009}, "r2SCAN": {"vacuum_step_hafnia_less_silica_eV": -2.319, "slab_gap_eV": 3.445, "highest_filled_state_shares": {"O": 0.94, "Si": 0.04, "Hf": 0.0, "Pr": 0.02, "Ta": 0.0}, "lowest_empty_state_shares": {"O": 0.37, "Si": 0.0, "Hf": 0.33, "Pr": 0.02, "Ta": 0.27}, "threshold_shift_V": 0.528, "largest_force_left_eV_per_angstrom": 0.085, "dopants": {"Pr": {"effective_coordination_number": 5.74, "oxygen_bond_angstrom": 2.423, "share_of_its_oxygens_on_Si": 0.33, "share_of_its_oxygens_on_Hf": 0.42}, "Ta": {"effective_coordination_number": 4.81, "oxygen_bond_angstrom": 1.935, "share_of_its_oxygens_on_Si": 0.12, "share_of_its_oxygens_on_Hf": 0.56}}, "Si_O_Si_bridges": 45, "oxygens_on_one_Si": 6, "O_O_bonds": 0}, "structure_from_the_learned_potentials": {"cell_angstrom": [10.5, 10.5, 30.0], "elements": "O O Si O Si O Si O O O O Si O Si O O Si O O O O O O Si O O O O Si O O O Si Si Si O O Si O O Si O Si O O Si Si O O Si O Si Si O Si Si O O O O O O O O O O O Si O O Si Si Hf O O Hf O Hf Hf O O O O O O Hf O Hf O O O O O Hf Hf O Hf Hf O O Hf Hf O O Hf Hf Hf O O Hf O Hf O O O O O O Hf Hf O O O Hf O Hf O O O O O O O O O O O O Hf O O O Hf Hf O O O O Pr Ta O O O O Ta O O Ta Ta Ta O Pr O O O Ta O O O O", "tags": "11100011000100101010111111001111011110100100110001010000101110011011010122222211221222221121222212211121121121211122221212121121112111112112112111111111111111111111111111", "positions_angstrom": [[7.193, 2.86, 10.653], [2.998, 5.515, 10.131], [1.536, 5.95, 10.674], [10.055, 2.446, 9.141], [4.059, 4.326, 6.191], [10.076, 6.903, 7.983], [2.988, 7.155, 12.911], [8.207, 1.225, 12.545], [9.13, 8.247, 6.104], [6.52, 6.773, 7.946], [8.006, 0.011, 6.036], [4.442, 8.888, 10.762], [5.602, 4.932, 6.125], [1.937, 6.441, 5.883], [1.188, 7.362, 9.942], [5.473, 0.71, 6.774], [5.899, 6.787, 13.866], [7.048, 4.171, 8.178], [6.704, 7.174, 12.521], [9.766, 10.467, 7.889], [9.121, 0.338, 10.346], [5.513, 7.974, 10.017], [3.702, 9.611, 9.511], [3.178, 0.637, 9.519], [4.959, 3.93, 9.754], [9.159, 6.36, 12.044], [3.003, 5.303, 5.345], [2.064, 6.485, 7.509], [9.236, 0.108, 11.961], [5.634, 1.963, 12.613], [2.216, 3.194, 9.41], [4.339, 6.463, 13.483], [3.913, 1.186, 6.618], [7.771, 6.666, 11.34], [6.577, 4.099, 9.773], [4.992, 10.009, 11.83], [1.73, 6.229, 12.279], [9.46, 9.825, 6.399], [7.023, 5.407, 10.598], [7.665, 1.368, 8.231], [1.809, 9.397, 6.141], [7.982, 7.719, 10.07], [6.841, 5.403, 7.123], [6.835, 9.361, 8.15], [8.934, 9.168, 12.536], [0.702, 3.236, 10.032], [6.793, 7.977, 9.005], [0.389, 10.054, 5.615], [3.007, 0.001, 5.908], [4.48, 1.057, 11.942], [3.948, 2.685, 5.899], [3.462, 4.247, 9.246], [1.074, 7.456, 8.344], [0.328, 6.162, 5.578], [9.141, 1.09, 8.905], [9.542, 6.713, 6.456], [1.001, 5.213, 17.333], [3.537, 4.511, 7.672], [4.242, 1.496, 10.399], [2.955, 1.163, 12.6], [0.427, 4.832, 10.249], [3.166, 1.264, 8.063], [1.465, 8.93, 7.704], [0.861, 2.648, 11.545], [3.394, 8.038, 11.629], [2.218, 7.992, 5.379], [0.316, 0.337, 12.49], [7.176, 2.416, 12.23], [8.254, 5.712, 6.343], [1.76, 0.59, 10.3], [6.946, 0.243, 7.28], [1.506, 1.177, 11.808], [9.79, 8.819, 24.217], [2.786, 2.322, 22.649], [8.035, 4.726, 24.644], [8.038, 0.912, 23.129], [9.784, 2.324, 22.646], [4.537, 0.912, 23.132], [4.544, 5.16, 18.996], [6.592, 3.084, 15.753], [2.786, 7.57, 22.632], [1.038, 9.964, 24.649], [8.105, 1.118, 20.813], [8.041, 9.968, 24.65], [9.788, 5.042, 22.829], [6.288, 8.821, 24.221], [6.286, 10.297, 22.84], [1.039, 6.158, 23.112], [2.577, 3.944, 18.919], [4.443, 8.79, 17.094], [4.534, 9.967, 24.655], [9.238, 2.869, 15.405], [9.793, 7.57, 22.629], [2.788, 3.575, 24.23], [6.287, 3.578, 24.225], [8.035, 2.282, 24.601], [2.84, 2.474, 20.534], [9.786, 3.576, 24.228], [9.789, 10.296, 22.834], [7.926, 8.963, 20.677], [4.367, 10.21, 18.563], [8.02, 5.025, 19.269], [4.539, 2.28, 24.605], [6.373, 3.762, 18.8], [6.258, 7.818, 20.488], [1.038, 0.911, 23.128], [9.804, 2.564, 20.555], [0.981, 6.467, 20.945], [1.038, 7.522, 24.588], [9.703, 7.883, 20.508], [1.038, 4.72, 24.646], [0.971, 5.137, 19.428], [4.564, 6.437, 20.889], [4.548, 8.969, 20.306], [6.288, 5.043, 22.824], [8.04, 7.528, 24.583], [6.283, 2.323, 22.645], [2.789, 5.04, 22.832], [2.808, 7.818, 20.451], [8.038, 6.161, 23.11], [7.995, 7.634, 16.818], [4.539, 4.724, 24.646], [8.079, 6.403, 20.917], [2.787, 8.819, 24.22], [1.031, 8.934, 20.795], [8.006, 10.468, 19.118], [1.033, 2.277, 24.602], [7.886, 1.418, 17.487], [2.817, 6.417, 18.983], [6.021, 1.125, 19.108], [6.29, 7.573, 22.631], [4.822, 6.207, 17.09], [2.8, 1.075, 19.03], [4.522, 3.743, 20.523], [2.493, 9.086, 18.715], [1.019, 1.134, 20.987], [4.541, 7.527, 24.583], [10.074, 1.351, 18.827], [6.171, 2.507, 20.595], [2.788, 10.295, 22.836], [1.07, 3.644, 20.857], [4.493, 1.283, 21.105], [4.538, 6.159, 23.111], [1.044, 10.371, 19.376], [9.795, 4.0, 19.123], [7.666, 3.628, 13.2], [7.966, 3.633, 20.778], [6.48, 9.094, 18.518], [10.222, 7.647, 13.533], [9.815, 1.703, 16.776], [2.218, 7.884, 14.114], [8.256, 4.926, 17.164], [2.728, 4.899, 15.475], [9.292, 5.732, 15.0], [5.99, 7.679, 16.991], [5.906, 7.908, 15.085], [10.087, 0.115, 16.133], [9.464, 6.498, 16.79], [5.954, 2.33, 17.31], [7.938, 4.242, 14.967], [4.86, 0.918, 16.908], [2.583, 7.225, 16.369], [0.291, 7.638, 16.131], [4.316, 3.525, 17.37], [6.36, 6.459, 18.949], [2.369, 3.826, 16.866], [9.744, 9.351, 19.001], [6.567, 5.548, 14.644], [9.727, 6.542, 18.865], [1.202, 2.392, 16.641]]}, "structure_after_r2SCAN": {"cell_angstrom": [10.5, 10.5, 30.0], "elements": "O O Si O Si O Si O O O O Si O Si O O Si O O O O O O Si O O O O Si O O O Si Si Si O O Si O O Si O Si O O Si Si O O Si O Si Si O Si Si O O O O O O O O O O O Si O O Si Si Hf O O Hf O Hf Hf O O O O O O Hf O Hf O O O O O Hf Hf O Hf Hf O O Hf Hf O O Hf Hf Hf O O Hf O Hf O O O O O O Hf Hf O O O Hf O Hf O O O O O O O O O O O O Hf O O O Hf Hf O O O O Pr Ta O O O O Ta O O Ta Ta Ta O Pr O O O Ta O O O O", "tags": "11100011000100101010111111001111011110100100110001010000101110011011010122222211221222221121222212211121121121211122221212121121112111112112112111111111111111111111111111", "positions_angstrom": [[7.124, 2.783, 10.587], [2.952, 5.505, 10.123], [1.476, 5.929, 10.632], [10.055, 2.446, 9.141], [4.059, 4.326, 6.191], [10.076, 6.903, 7.983], [2.883, 7.131, 12.827], [8.164, 1.232, 12.53], [9.13, 8.247, 6.104], [6.52, 6.773, 7.946], [8.006, 0.011, 6.036], [4.401, 8.862, 10.725], [5.602, 4.932, 6.125], [1.937, 6.441, 5.883], [1.158, 7.362, 9.94], [5.473, 0.71, 6.774], [5.735, 6.716, 13.739], [7.048, 4.171, 8.178], [6.644, 7.093, 12.475], [9.766, 10.467, 7.889], [9.092, 0.33, 10.337], [5.497, 7.965, 10.004], [3.675, 9.595, 9.477], [3.143, 0.615, 9.505], [4.921, 3.906, 9.753], [9.114, 6.274, 11.988], [3.003, 5.303, 5.345], [2.064, 6.485, 7.509], [9.179, 0.096, 11.948], [5.575, 1.904, 12.603], [2.198, 3.18, 9.408], [4.202, 6.348, 13.331], [3.913, 1.186, 6.618], [7.729, 6.604, 11.3], [6.536, 4.057, 9.742], [4.944, 9.962, 11.816], [1.621, 6.212, 12.236], [9.46, 9.825, 6.399], [6.978, 5.356, 10.572], [7.665, 1.368, 8.231], [1.809, 9.397, 6.141], [7.967, 7.687, 10.068], [6.841, 5.403, 7.123], [6.835, 9.361, 8.15], [8.843, 9.157, 12.513], [0.691, 3.222, 10.031], [6.793, 7.977, 9.005], [0.389, 10.054, 5.615], [3.007, 0.001, 5.908], [4.417, 1.0, 11.942], [3.948, 2.685, 5.899], [3.434, 4.238, 9.24], [1.074, 7.456, 8.344], [0.328, 6.162, 5.578], [9.141, 1.09, 8.905], [9.542, 6.713, 6.456], [0.637, 5.112, 17.106], [3.537, 4.511, 7.672], [4.187, 1.466, 10.411], [2.896, 1.103, 12.604], [0.383, 4.81, 10.217], [3.166, 1.264, 8.063], [1.465, 8.93, 7.704], [0.844, 2.628, 11.543], [3.315, 8.035, 11.576], [2.218, 7.992, 5.379], [0.26, 0.302, 12.468], [7.09, 2.366, 12.161], [8.254, 5.712, 6.343], [1.719, 0.568, 10.281], [6.946, 0.243, 7.28], [1.458, 1.141, 11.792], [9.431, 8.697, 23.951], [2.427, 2.2, 22.382], [7.676, 4.604, 24.378], [7.68, 0.79, 22.862], [9.425, 2.202, 22.379], [4.178, 0.79, 22.866], [4.209, 5.046, 18.754], [6.326, 2.978, 15.545], [2.427, 7.448, 22.366], [0.679, 9.842, 24.383], [7.758, 1.0, 20.54], [7.682, 9.846, 24.384], [9.429, 4.921, 22.563], [5.93, 8.699, 23.955], [5.928, 10.175, 22.573], [0.68, 6.036, 22.846], [2.236, 3.822, 18.651], [4.116, 8.621, 16.887], [4.176, 9.846, 24.388], [8.966, 2.775, 15.203], [9.434, 7.448, 22.363], [2.429, 3.453, 23.964], [5.928, 3.457, 23.959], [7.677, 2.16, 24.335], [2.493, 2.344, 20.262], [9.427, 3.454, 23.961], [9.43, 10.175, 22.567], [7.57, 8.848, 20.441], [4.025, 10.087, 18.286], [7.678, 4.905, 19.026], [4.18, 2.158, 24.339], [6.033, 3.642, 18.535], [5.912, 7.704, 20.236], [0.679, 0.789, 22.861], [9.461, 2.44, 20.292], [0.643, 6.351, 20.699], [0.679, 7.4, 24.321], [9.352, 7.78, 20.264], [0.679, 4.598, 24.379], [0.63, 5.01, 19.19], [4.226, 6.309, 20.626], [4.193, 8.841, 20.043], [5.929, 4.922, 22.558], [7.682, 7.406, 24.317], [5.924, 2.201, 22.379], [2.431, 4.918, 22.565], [2.454, 7.703, 20.19], [7.68, 6.039, 22.844], [7.701, 7.535, 16.652], [4.18, 4.602, 24.38], [7.726, 6.29, 20.67], [2.428, 8.697, 23.954], [0.689, 8.823, 20.539], [7.639, 10.336, 18.853], [0.674, 2.155, 24.336], [7.574, 1.278, 17.265], [2.475, 6.289, 18.742], [5.659, 0.995, 18.852], [5.931, 7.451, 22.365], [4.49, 6.065, 16.87], [2.46, 0.939, 18.772], [4.173, 3.612, 20.254], [2.131, 8.939, 18.439], [0.669, 1.006, 20.727], [4.182, 7.405, 24.317], [9.792, 1.262, 18.567], [5.824, 2.384, 20.324], [2.429, 10.173, 22.57], [0.731, 3.519, 20.605], [4.139, 1.16, 20.842], [4.179, 6.037, 22.844], [0.7, 10.244, 19.108], [9.448, 3.885, 18.892], [7.481, 3.662, 13.065], [7.61, 3.514, 20.525], [6.138, 8.967, 18.281], [10.149, 7.61, 13.435], [9.505, 1.564, 16.531], [2.119, 7.87, 14.032], [7.966, 4.838, 16.948], [2.382, 4.846, 15.264], [9.078, 5.672, 14.824], [5.695, 7.531, 16.77], [5.651, 7.89, 14.901], [9.792, -0.019, 15.889], [9.206, 6.429, 16.597], [5.613, 2.195, 17.041], [7.706, 4.195, 14.847], [4.559, 0.745, 16.628], [2.299, 7.138, 16.235], [0.007, 7.603, 15.972], [3.969, 3.346, 17.092], [6.034, 6.34, 18.705], [2.03, 3.713, 16.605], [9.386, 9.246, 18.767], [6.324, 5.514, 14.633], [9.41, 6.433, 18.665], [0.89, 2.265, 16.372]]}, "notes_on_the_results": {"known_limit": "Where our DFT code holds a lanthanide's 4f shell in the core, it uses pslibrary's PAW files with an added f projector. That projector was set by agreement with VASP, so a repeat in VASP isn't wholly independent. "}, "run_times": ["melt and quench of 2 cells with the learned potential PET-MAD, 64 runs (170 atoms): 3,091 to 5,997 s each on 4 vCPUs (AMD EPYC, Intel Xeon).", "r²SCAN relaxation in our DFT code, 128 runs (170 atoms): 136 to 836 s each on 16 vCPUs (AMD EPYC, Intel Xeon).", "HSE06 single point in our DFT code, 4 runs (170 atoms): 491 to 578 s each on 16 vCPUs (AMD EPYC)."]}